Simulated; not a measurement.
{"formula": "MgHf2Ir3", "space_group": "P4/mmm", "property": "relaxed structure and formation energy", "method": {"name": "r²SCAN", "program": "dft", "known_error": "On alloys and other crystals with few anions or none in our tests, it missed measured formation enthalpies by 0.05 eV per atom and volumes by 1.5% on average. Its competing phases and elements may have used any of our builds. Put on one zero, their energies agreed within 0.13 meV per atom in nine of ten, but about one magnetic run in fifty ended in another state."}, "notes": ["DFT took every step of the relaxation. No distortion of lower symmetry was looked for, except any that an order of spins or orbitals brings, so the crystal may be unstable against one.", "The values with spin–orbit coupling rest on a further run, with no atom moved. All the others leave it out.", "The hull is built from a list of measured and predicted phases of these elements, in the same method. Most of those were relaxed by a learned potential and then loosely by DFT, which in a few left the potential's cell as it was.", "In our tests the cohesive energies of 22 transition metals missed by 0.4 eV per atom on average, and a compound carries its elements' errors in proportion.", "The states at the Fermi level are averaged over about 0.1 eV.", "A label such as Ir1 counts that element's sites, in the structure's order.", "The formation energy is relative to hcp Mg, hcp Hf and fcc Ir.", "Our list of phases has no other structure of this formula, so none was compared."], "caution": "Some of these results are doubtful; see the notes after them.", "values": {"formation_energy_eV_per_atom": -0.887, "energy_above_hull_meV_per_atom": 70, "cohesive_energy_eV_per_atom": 6.85, "band_gap_eV": 0.0, "states_at_fermi_level_per_eV_per_atom": 0.36, "unenhanced_sommerfeld_coefficient_mJ_per_K2_per_mol_of_atoms": 0.85, "density_g_per_cm3": 15.94, "volume_Å3_per_atom": 16.64, "magnetic_order": "none", "formation_energy_with_spin_orbit_eV_per_atom": -0.879, "band_gap_with_spin_orbit_eV": 0.0, "states_at_fermi_level_with_spin_orbit_per_eV_per_atom": 0.37, "dimensions_of_bonding": 3, "is_polar": false, "nearest_neighbours_Å": {"Hf–Ir": 2.73, "Mg–Ir": 2.78}, "neighbours": {"Mg": "8 Ir at 2.78 Å and 4 Mg at 3.13 Å", "Hf": "8 Ir (4 at 2.73 and 4 at 2.86 Å), 5 Hf (4 at 3.13 and 1 at 3.61 Å) and 1 Mg at 3.28 Å", "Ir1": "8 Hf at 2.86 Å and 4 Ir at 3.13 Å", "Ir2": "4 Hf at 2.73 Å, 4 Mg at 2.78 Å and 4 Ir at 3.13 Å"}, "lowest_mixture_of_other_formulas": [{"formula": "MgHfIr2", "space_group": "Fm-3m", "share_of_atoms": 0.667, "formation_energy_eV_per_atom": -0.908, "structure_is_from": "the Materials Project"}, {"formula": "HfIr", "space_group": "Cmcm", "share_of_atoms": 0.333, "formation_energy_eV_per_atom": -1.053, "structure_is_by_analogy": true}], "energy_above_that_mixture_meV_per_atom": 70, "lower_form_from_a_second_start": {"space_group": "P4/mmm", "cell": {"a": 3.29, "c": 9.24}, "sites": [["Mg", "1a", 0, 0, 0], ["Hf", "2g", 0, 0, 0.324], ["Ir", "1d", 0.5, 0.5, 0.5], ["Ir", "2h", 0.5, 0.5, 0.1674]]}}, "structure": {"cell": {"a": 3.133, "c": 10.169}, "sites": [["Mg", "1a", 0, 0, 0], ["Hf", "2g", 0, 0, 0.3225], ["Ir", "1d", 0.5, 0.5, 0.5], ["Ir", "2h", 0.5, 0.5, 0.1651]], "relaxed_in": "r²SCAN", "before_relaxation": {"source": "a calculated one from the Alexandria database", "space_group": "P4/mmm", "cell": {"a": 3.129, "c": 10.375}, "sites": [["Mg", "1a", 0, 0, 0], ["Hf", "2g", 0, 0, 0.3237], ["Ir", "1d", 0.5, 0.5, 0.5], ["Ir", "2h", 0.5, 0.5, 0.1661]]}}, "notes_on_the_results": {"notes": ["Started from a learned potential's guess instead, DFT relaxes the crystal into another form, with space group P4/mmm and 16.67 Å³ per atom, which is 20 meV per atom lower, and which the energy above the hull doesn't count.", "Neighbours in that form: Mg has 8 Ir at 2.79 Å, 2 Hf at 2.99 Å and 4 Mg at 3.29 Å. Hf has 8 Ir (4 at 2.74 and 4 at 2.84 Å), 1 Mg at 2.99 Å and 5 Hf (1 at 3.25 and 4 at 3.29 Å). Ir1 has 8 Hf at 2.84 Å and 6 Ir (2 at 3.07 and 4 at 3.29 Å). Ir2 has 4 Hf at 2.74 Å, 4 Mg at 2.79 Å and 2 Ir at 3.07 and 3.09 Å.", "The other values and the later notes are of the crystal, and not of that form.", "No lower state came from starting with parallel or opposed spins."]}, "run_times": {"relaxation_and_ground_state": ["The learned potential PET-MAD, first guess at the structure, which DFT may not use (6 atoms): 10 s on 4 vCPUs (AMD EPYC).", "r²SCAN single point, 26 runs: from 7 s (6 atoms, 384 k-points, light settings) to 43 s (12 atoms, 200 k-points, spin-polarised, light settings) on 4 vCPUs (AMD EPYC), summing to 8.3 min.", "r²SCAN relaxation, 3 runs (6 atoms, 5 steps): from 11 s (144 k-points) to 17 s (392 k-points) on 4 vCPUs (AMD EPYC), summing to 42 s.", "r²SCAN relaxation (6 atoms, 864 k-points, 5 steps): 11 s on 16 vCPUs (AMD EPYC).", "r²SCAN single point with band energies (6 atoms, 486 k-points, bands at 207 k-points): 19 s on 4 vCPUs (AMD EPYC).", "r²SCAN single point with density of states (6 atoms, 243 k-points, 1,944-point k-mesh for the density of states): 13 s on 4 vCPUs (AMD EPYC).", "r²SCAN+SOC single point with density of states (6 atoms, 243 k-points, 1,944-point k-mesh for the density of states): 47 s on 16 vCPUs (AMD EPYC).", "Together these used 54 vCPU-minutes."]}}